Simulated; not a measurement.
{"formula": "K2Dy4Cu4S9", "space_group": "C2/m", "property": "elastic stiffness", "method": {"name": "r²SCAN, from the stresses under strains of about 1% with the atoms relaxed, at 0 K", "program": "our DFT code", "known_error": "In our tests of r²SCAN on semiconductors and insulators without moments, the bulk modulus was typically 6% from the measured one (167 crystals), and the shear modulus 4%, mostly too high (57)."}, "notes": ["The constants are the independent ones, in Voigt's notation, with x along a and y in the plane of a and b.", "The first three moduli are a polycrystal's, as Hill's means of Reuss's and Voigt's bounds, and they give the sound speeds and the Debye temperature. The hydrostatic bulk modulus is a single crystal's, in the limit of zero pressure. The minimum conductivity is Cahill's estimate of what vibrations alone would carry in the same solid fully disordered, at high temperature, and isn't the crystal's.", "An elastically stable crystal can still have unstable vibrations.", "With 4f held in the core, any softening from those electrons' order or their response to a strain is left out. In our tests on 19 such crystals of trivalent lanthanides, eight of them elements, the bulk modulus was typically 4% from the measured one.", "The remaining notes are on the crystal's structure and ground state.", "Dy is calculated as trivalent, with its 4f electrons held in the core, so their moment and levels are left out. Its PAW file is pslibrary's, regenerated with an added f projector that was set by agreement with VASP.", "r²SCAN puts Cu's and Ag's filled d levels too high, so such a compound's gap is typically 0.6 to 1.1 eV too narrow, and can close."], "structure": {"cell": {"a": 13.679, "b": 3.932, "c": 15.844, "beta": 109.64}, "sites": [["K", "4i", 0.0283, 0, 0.7688], ["Dy", "4i", 0.2339, 0, 0.6047], ["Dy", "4i", 0.3452, 0, 0.9458], ["Cu", "4i", 0.246, 0, 0.2285], ["Cu", "4i", 0.4312, 0, 0.5389], ["S", "2a", 0, 0, 0], ["S", "4i", 0.1366, 0, 0.4248], ["S", "4i", 0.3003, 0, 0.1038], ["S", "4i", 0.349, 0, 0.7785], ["S", "4i", 0.3906, 0, 0.3733]], "relaxed_in": "r²SCAN", "starting_structure": "a measured one from the Crystallography Open Database"}, "values": {"bulk_modulus_GPa": 61.2, "shear_modulus_GPa": 36.3, "young_modulus_GPa": 91.0, "poisson_ratio": 0.25, "elastically_stable": true, "elastic_constants_GPa": {"C11": 99.6, "C12": 42.0, "C13": 36.6, "C22": 133, "C23": 23.8, "C33": 115, "C44": 31.9, "C55": 32.7, "C66": 39.3, "C15": 6.3, "C25": 1.8, "C35": -5.4, "C46": 0.2}, "density_g_per_cm3": 5.26, "hydrostatic_bulk_modulus_GPa": 61.1, "bulk_modulus_bounds_GPa": [61.1, 61.4], "shear_modulus_bounds_GPa": [35.5, 37.2], "universal_anisotropy_index": 0.24, "bulk_over_shear_modulus": 1.69, "young_moduli_along_x_y_z_GPa": [77.1, 115, 99.3], "linear_compressibilities_along_x_y_z_per_TPa": [6.01, 4.58, 5.81], "longitudinal_sound_speed_km_per_s": 4.57, "transverse_sound_speed_km_per_s": 2.63, "mean_sound_speed_km_per_s": 2.92, "debye_temperature_K": 314, "minimum_lattice_thermal_conductivity_W_per_m_K": 0.72}, "ground_state": {"method": "r²SCAN", "program": "our DFT code", "energy_above_hull_meV_per_atom": 2, "magnetic_order_without_4f_moments": "none"}, "run_times": {"this_property": ["Our DFT code, r²SCAN relaxation in a fixed cell for the elastic constants, 5 runs (19 atoms, 64 k-points): from 22 s (5 steps) to 65 s (4 steps) on 16 vCPUs, summing to 2.9 min.", "Our DFT code, r²SCAN relaxation in a fixed cell for the elastic constants, 3 runs (19 atoms, 64 k-points): from 64 s to 1.7 min (both of those: 4 steps) on 4 vCPUs, summing to 4.1 min.", "Our DFT code, r²SCAN relaxation in a fixed cell for the elastic constants (19 atoms, 64 k-points, 3 steps): 4 s on one H100 GPU.", "Together these used 62 vCPU-minutes and 4 s of an H100."]}}